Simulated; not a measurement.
{"formula": "Li2CN2", "space_group": "I4/mmm", "property": "point defect", "of": {"defect": "N vacancy"}, "method": {"name": "HSE06 supercell at one k-point, with the atoms held where r²SCAN left them after a search in PBEsol, and corrected for its size", "program": "VASP 6.6.1, with our DFT code for the band gap and the permittivities, and pydefect 0.10.1 for the correction", "known_error": "Seven anion vacancies' levels were 0.5 eV from measured ones on average."}, "notes": ["Charges from +3 to −1 were calculated, in a supercell of 80 atoms whose images lie 10.3 Å apart. There, at one mean-value k-point, away from Γ, VASP relaxed nine defect structures with PBEsol, and then, with r²SCAN, the best at each charge that the defect held. A relaxation stops, often at its first step in the second functional, once it is predicted to gain under 4 meV more in the first or 8 meV in the second, and that gain is counted. One that runs out of steps may have up to 50 meV left. The size correction (after Kumagai and Oba) uses a static permittivity of 4.0 to 7.0 by axis.", "Each charge's spin was chosen at a k-point that splits degenerate levels, and in PBEsol unless another came close there, so a higher one may be the true one.", "The remaining notes are on the crystal's structure and ground state.", "The gap in r²SCAN is typically 20 to 30% too narrow, by our tests."], "caution": "Some of these results are doubtful; see the notes after them.", "structure": {"cell": {"a": 3.656, "c": 8.705}, "sites": [["Li", "4d", 0, 0.5, 0.25], ["C", "2a", 0, 0, 0], ["N", "4e", 0, 0, 0.141]], "relaxed_in": "r²SCAN", "starting_structure": "a measured one from the Crystallography Open Database"}, "values": {"host_band_gap_eV": 4.89, "stable_charges": [1, 0, -1], "transition_levels": [{"charges": "+1/0", "above_valence_band_eV": 3.86, "below_conduction_band_eV": 1.03}, {"charges": "0/-1", "above_valence_band_eV": 4.85, "below_conduction_band_eV": 0.04}]}, "ground_state": {"method": "r²SCAN", "program": "our DFT code", "energy_above_hull_meV_per_atom": 0, "magnetic_order": "none"}, "notes_on_the_results": {"notes": ["VASP then ran HSE06 on three of the defect's structures and on the perfect cell, with the atoms held. Those are the states that were stable in r²SCAN or might become so, and the hybrid hasn't tested any other charge. The valence-band top is the perfect cell's highest level, moved by r²SCAN's step from its k-point to the true top, and the gap of 4.9 eV is HSE06's by our DFT code.", "As the Fermi level rises through the gap, the defect's charge goes from +1 to 0, then −1. (+1/0) lies 3.86 eV above the valence-band top and 1.03 eV below the conduction-band bottom. (0/−1) lies 4.85 eV above the valence-band top and 0.04 eV below the conduction-band bottom.", "Counting from the valence-band top, the study from r²SCAN's energies, in the same gap, has (+1/0) at 3.66 eV; (0/−1) at 4.71 eV.", "At a charge of +1, its nearest C (at first 1.23 Å away) moves about 0.4 Å inwards. At a charge of 0, with one unpaired electron and 75% of the atoms' spin on one N and one C, its nearest C (at first 1.23 Å away) moves about 0.3 Å inwards. At a charge of −1, with two unpaired electrons and 73% of the atoms' spin on one N and one C, its nearest C (at first 1.23 Å away) moves about 0.35 Å inwards.", "At a charge of +1, HSE06 leaves a force of 0.8 eV/Å, net of any in the perfect cell, on an atom, so that state might gain up to some tenths of an eV by relaxing.", "The level (0/−1) lies so near the conduction-band bottom that the charge −1 may not be stable. HSE06 often makes so wide a gap too narrow, by a few tenths of an eV or, in the widest, by over 2 eV, so levels may lie further from one edge or both than is given, and one just inside the true gap may be missed.", "The remaining notes are on the crystal's structure and ground state.", "Learned potentials relaxed some other structures of this formula and put them higher, and DFT didn't calculate them, so one may still be lower."]}, "run_times": {"this_property": ["Our DFT code, r²SCAN single point (5 atoms, 147 k-points): 4 s on 4 vCPUs (AMD EPYC).", "Our DFT code, HSE06 single point with band energies (5 atoms, 75 k-points, bands at 1 k-point): 4 s on 16 vCPUs (AMD EPYC).", "Our DFT code, r²SCAN single point with band energies (5 atoms, 432 k-points, bands at 4 k-points): 5 s on 4 vCPUs (AMD EPYC).", "Our DFT code, r²SCAN DFPT Γ-point phonons, permittivity and Born charges with their ground state (5 atoms, 147 k-points, further k-points of its own for the field's response): 12 s on 4 vCPUs (AMD EPYC).", "pydefect, finite-size charge corrections, 10 runs: 2 to 5 s each on 4 vCPUs (AMD EPYC), summing to 28 s.", "Its runs, timed or not, include those on the perfect crystal, and the semilocal search for the defect's structures."]}}